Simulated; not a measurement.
{"formula": "RbCr(SO4)2", "space_group": "P-3", "property": "magnetic ordering temperature, exchange couplings and magnons", "method": {"name": "r²SCAN+U (U = 1 eV on Cr) fit to collinear orders' energies, with a classical Monte Carlo", "program": "The DFT code and UppASD 6.0.2", "known_error": "On oxides and fluorides with a U it was mostly too low, and came within a quarter of the measured ordering temperature for 7 of 9 in our first test but only 1 of 11 in a second, where it gave 0.1 to 2 times the measured one, and it was far too high for a ferromagnetic iodide."}, "notes": ["These values belong to the calculated collinear order, which may well not be the real one, and another order would have others.", "The couplings are from the energies of collinear orders, with the relaxed crystal held. 6 runs were made, in cells of up to 24 atoms. The k-meshes have 36 to 45 points.", "The Curie–Weiss temperature is much rougher than an ordering temperature, and can have the wrong sign where couplings compete.", "A coupling's neighbours are the number of such pairs that an atom of its first site has, on average.", "With the same couplings, quantum spins S would have mean-field and Curie–Weiss temperatures (S + 1)/S times as large as these classical ones.", "With a U the couplings and magnons may still be too strong. Classical spins order too low, which can hide that in the temperature.", "The remaining notes are on the crystal's structure and ground state.", "In our tests on oxides, the gap in r²SCAN with a U missed measured ones by 0.5 eV on average, and was about as often too wide as too narrow.", "r²SCAN+U can choose the wrong magnetic order, or give one to a crystal that really has none."], "caution": "Some of these results are doubtful; see the notes after them.", "structure": {"cell": {"a": 4.8, "c": 8.377}, "sites": [["Rb", "1a", 0, 0, 0], ["Cr", "1b", 0, 0, 0.5], ["S", "2d", "1/3", "2/3", 0.3], ["O", "2d", "1/3", "2/3", 0.1268], ["O", "6g", 0.0626, 0.3569, 0.3592]], "relaxed_in": "r²SCAN+U (U = 1 eV on Cr)", "starting_structure": "a calculated one from the Open Quantum Materials Database"}, "values": {"curie_temperature_K": 3.7, "mean_field_temperature_K": 7.7, "curie_weiss_temperature_K": 7.7, "model_keeps_the_order": true, "magnon_bandwidth_meV": 2.0, "mean_spins_with_what_they_induce_μB": {"Cr": 3.0}, "chief_couplings": [{"pair": "Cr–Cr", "distance_Å": 4.8, "neighbours": 6, "J_meV": 0.33}]}, "ground_state": {"method": "r²SCAN+U", "program": "dft", "energy_above_hull_meV_per_atom": 0, "magnetic_order": "ferromagnetic", "kind_of_order_is_decided_in_this_method": false}, "notes_on_the_results": {"notes": ["They are fitted to E = −Σ J e·e over pairs of unit vectors, so a positive J favours parallel spins. There are 2 couplings, out to 8.4 Å, which take in those of longer bonds. Of the couplings, 1 is too small to tell from none, and taken as none. The fit has no separate term for one bond within that reach. The fit misses the energies by 0.00 meV per spin, where those energies span 1.3 meV per spin.", "All of one atom's couplings add up to: Cr +1.99 meV.", "In the model this order is stable against every small turn, so no spiral, canting or other order lies lower.", "In one direction its order has next to no stiffness, since its layers or chains are hardly coupled or since couplings cancel, and a lone layer or chain of such spins never quite orders. So the Monte Carlo's figure is only an estimate: the temperature at which the order spreads across the finite sample that was simulated, or across one of its layers. Whether and where the real crystal orders would depend on its anisotropy and on quantum fluctuations, which are left out.", "The magnons are from linear spin-wave theory without anisotropy, and some spins twist almost freely, at least in one direction, so no stiffness is given for the long waves.", "The remaining notes are on the crystal's structure and ground state.", "The magnetic order is undecided, since the lowest states are too close to rank with confidence."]}, "run_times": {"this_property": ["r²SCAN+U single point, 4 runs (24 atoms, spin-polarised): from 10 s (36 k-points) to 15 s (45 k-points) on 16 vCPUs (AMD EPYC), summing to 46 s.", "r²SCAN+U single point, 2 runs (24 atoms, 36 k-points, spin-polarised): 17 s each on 4 vCPUs (AMD EPYC).", "UppASD, classical Heisenberg Monte Carlo temperature scan with the model's ground state and spin waves (1 spin and 3 couplings per cell, supercells of some thousands of spins): 25 s on 16 vCPUs (AMD EPYC).", "Together these used 21 vCPU-minutes."]}}